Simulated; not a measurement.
{"formula": "Y4Fe4Al", "space_group": "C2/m", "property": "orbital make-up of the electronic states", "method": {"name": "r²SCAN, with Löwdin's projections of the states", "program": "our DFT code", "known_error": "In our tests on 61 crystals, our DFT code and VASP agreed within 0.05 eV on a centre and 1 point on a share nine times in ten, but another choice of orbitals often changes a share by 10 to 60% of itself, and typically moves a centre by 0.1 eV, or by 0.3 for an early metal's d and 0.7 for a metal's p."}, "notes": ["Our DFT code projects the states on free atoms' orbitals, made orthogonal by Löwdin's method, and our own script averages over energy, so counts and shares are approximate.", "A shell's centre is the mean energy of the middle 80% of its filled states, over all its element's atoms, and its marks are the means around their 10% and 90% points. Its count includes its share of the bonds, so a formally empty shell has one too.", "Energies are from the Fermi level, and states are counted down to −12 eV, or −17 for Y 4d and Al 3p. A shell may have gaps between its marks, so its centre is a mean and needn't be a level. Weight in a distant band can pull a mark far out, and the centre too.", "Densities of states are of both spins, and are converged to about 5%, except beside narrow peaks and in dips. Those at the Fermi level are averaged over about 0.1 eV, so beside a steep edge they take in its tail.", "The rest of the states lies in shells that aren't named, such as most elements' outer s, or in no orbital, as between the atoms. Most metals' empty p shells aren't projected on, so their neighbours' counts and shares take in part of that weight.", "The d shell of Y is wide enough to take in part of the neighbours' states, so its weight in the filled states and at the Fermi level can be too high.", "The remaining notes are on the crystal's structure and ground state.", "r²SCAN puts the magnetic metals Cr, Fe and Co too low in energy beside many of their compounds, so one that has been made can seem unstable, most of all where that element is among its competing phases.", "r²SCAN can give a metal moments that are too large, or that the real one lacks, and can choose the wrong order."], "values": {"filled_shells": {"Y 4d": {"electrons_per_atom": 2.2, "centre_eV": -1.76, "lower_mark_eV": -3.8, "upper_mark_eV": -0.4}, "Fe 3d": {"electrons_per_atom": 6.8, "centre_eV": -2.4, "lower_mark_eV": -3.7, "upper_mark_eV": -0.7}, "Al 3p": {"electrons_per_atom": 2.6, "centre_eV": -2.48, "lower_mark_eV": -4.5, "upper_mark_eV": -0.6}}, "states_at_the_fermi_level_per_eV_per_atom": 0.52, "mean_states_per_eV_per_atom_in_ranges_from_the_fermi_level": {"−1.5 to 0 eV": 1.03, "−0.3 to 0 eV": 0.62, "0 to 0.3 eV": 0.96, "0 to 1.5 eV": 1.12}, "shares_at_the_fermi_level_percent": {"Fe 3d": 46, "Y 4d": 34, "Al 3p": 6, "the rest": 14}, "states_at_the_fermi_level_per_eV_per_atom_of_its_element": {"Y 4d": 0.39, "Fe 3d": 0.53, "Al 3p": 0.3}}, "structure": {"cell": {"a": 10.561, "b": 4.217, "c": 9.021, "beta": 110.01}, "sites": [["Y", "4i", 0.112, 0, 0.3814], ["Y", "4i", 0.2377, 0, 0.8406], ["Fe", "4i", 0.4102, 0, 0.3809], ["Fe", "4i", 0.4693, 0, 0.1398], ["Al", "2a", 0, 0, 0]], "relaxed_in": "r²SCAN", "starting_structure": "a calculated one from the Open Quantum Materials Database"}, "ground_state": {"method": "r²SCAN", "program": "our DFT code", "energy_above_hull_meV_per_atom": 124, "magnetic_order": "antiferromagnetic"}, "notes_on_the_results": {"notes": ["Within 1.5 eV of the Fermi level the density of states, per eV and atom and averaged over about 0.1 eV, is highest (1.54) at −1.05 eV. Within 1.5 eV of the Fermi level it is lowest (0.48) at −0.05 eV."]}, "run_times": {"this_property": ["Our DFT code, r²SCAN single point with density of states (18 atoms, 180 k-points, 896-point k-mesh for the density of states, spin-polarised): 3.6 min on 16 vCPUs (AMD EPYC)."]}}